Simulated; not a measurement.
{"material": "amorphous SiO₂/largely crystalline HfO₂ with an oxide layer of 75% Ta and 25% Sr", "family": "dipole layers between amorphous silica and largely crystalline hafnia", "design": {"dopant": "Ta", "codopant": "Sr", "share": 25}, "added_cations_1e14_per_cm2": {"Sr": 1.81, "Ta": 5.44}, "method": "Learned potentials made this structure. NEP89 quenched the two films, and PET-MAD relaxed them, and then, with every mass set to 25 u, melted the middle of the stack at 5000 K, held it at 3200 K for 4.5 ps, cooled it to 1400 K in 9 ps and then to 100 K, and relaxed it. r²SCAN at 500 eV (PAW, Γ point, dipole correction) then relaxed it for up to 12 steps, towards 0.12 eV/Å. Atoms tagged 0 stayed where the potentials put them, and those tagged 2 moved as one body. The undoped stacks' and crystalline oxides' values were calculated beforehand in the DFT code, with the same PAW files. A threshold shift is the vacuum step of a blank, which is the same stack with a layer of HfO₂, less this stack's.", "check_against_measurements": "This method missed its check: for six elements, differences between mean shifts were 0.32 V off, where 0.25 was allowed and predicting no change gives 0.44. That supports a large change's direction, and not its size. The other quantities are unchecked. Measured with Sr alone, in other stacks: the most negative of five caps of unknown dose (Kirsch et al., Applied Physics Letters, 2008), whose shifts were 0.25 to 0.6 V in size (Sivasubramani et al., VLSI Symposium 2007).", "limits": "There is no silicon channel, gate metal or fixed charge, and the layer was put at the interface by hand. The potentials have no explicit long-range electrostatics. PET-MAD's energies favour large dipoles more than r²SCAN's do, so it probably exaggerates differences between layers. The slab's free faces can set its gap. The melt's height is fixed by an assumed volume for each oxide, which the added thickness mostly repeats.", "note": "This is one small glass. Its step scatters from glass to glass by 0.6 to 1.2 V, depending on the layer, so only the mean of many is a prediction. A state's shares are as the DFT code divides it among the atoms, and another division would give other shares.", "zero_of_the_shifts": "The blank only adds HfO₂ to HfO₂, which should shift nothing, yet its vacuum step lies 0.26 ± 0.05 V from that of the stack with no layer, for an unknown cause. So the zero of these shifts is unsure by about that much, and those from the blank were mostly more negative than the measured ones.", "threshold_shift_of_all_cells_V": {"mean": -0.465, "standard_error": 0.065, "cells": 127, "mean_from_the_stack_with_no_layer": -0.205}, "r2SCAN": {"vacuum_step_hafnia_less_silica_eV": 0.692, "slab_gap_eV": 2.829, "highest_filled_state_shares": {"O": 0.95, "Si": 0.0, "Hf": 0.04, "Ta": 0.0, "Sr": 0.0}, "lowest_empty_state_shares": {"O": 0.37, "Si": 0.01, "Hf": 0.08, "Ta": 0.53, "Sr": 0.01}, "threshold_shift_V": -2.193, "largest_force_left_eV_per_angstrom": 0.039, "dopants": {"Sr": {"effective_coordination_number": 5.88, "oxygen_bond_angstrom": 2.574, "share_of_its_oxygens_on_Si": 0.62, "share_of_its_oxygens_on_Hf": 0.46}, "Ta": {"effective_coordination_number": 4.72, "oxygen_bond_angstrom": 1.922, "share_of_its_oxygens_on_Si": 0.31, "share_of_its_oxygens_on_Hf": 0.62}}, "Si_O_Si_bridges": 42, "oxygens_on_one_Si": 12, "O_O_bonds": 0}, "structure_from_the_learned_potentials": {"cell_angstrom": [10.5, 10.5, 30.0], "elements": "O Si O O O O Si O O O Si O O O Si O O Si O Si O Si O O O Si O Si Si O Si Si O O O O Si O O O O O Si O O O O O Si Si Si Si O O O O O O O O Si O O Si Si Si O O Si O Si O O Hf O Hf Hf Hf Hf O Hf O Hf Hf O O Hf O Hf O Hf O Hf O O Hf O O O Hf O Hf O O O O O O O O O O Hf O O O O O O O O O O O Hf Hf Hf O Hf O O Hf O O O O Hf O Hf O Hf O O O Ta O O O O O O Ta O O O Ta O O O Ta O O Ta O Sr Sr Ta O O", "tags": "0101000010011010010001010111010000100011110111101101010110111110100100111122112212211212121122221111122122211221212221111222122111121211122221211111111111111111111111111", "positions_angstrom": [[2.121, 7.28, 5.409], [5.705, 9.013, 9.987], [10.264, 1.556, 8.144], [1.801, 2.415, 15.829], [2.691, 8.242, 7.899], [8.355, 8.876, 6.964], [4.831, 10.38, 6.293], [0.05, 10.174, 6.184], [7.983, 1.929, 11.218], [6.27, 8.581, 8.532], [0.687, 0.964, 6.921], [9.987, 5.361, 14.42], [1.602, 2.822, 10.018], [10.127, 7.461, 5.78], [9.223, 6.117, 15.688], [0.096, 8.623, 8.196], [5.405, 4.219, 6.559], [5.595, 4.719, 10.191], [1.073, 3.748, 7.749], [0.381, 2.865, 8.904], [3.674, 9.359, 5.715], [10.289, 4.261, 13.209], [3.021, 3.514, 5.886], [3.728, 5.672, 16.003], [0.8, 4.905, 5.425], [2.724, 5.456, 12.876], [4.299, 3.701, 10.48], [3.368, 2.092, 16.087], [0.868, 6.426, 5.993], [7.055, 3.993, 10.099], [1.425, 3.586, 6.174], [3.498, 0.993, 8.516], [4.831, 1.484, 5.819], [4.603, 10.494, 7.885], [6.002, 0.081, 10.535], [6.742, 6.724, 6.802], [9.913, 8.779, 6.734], [4.023, 2.496, 8.118], [3.009, 2.262, 12.227], [4.119, 1.947, 14.586], [1.334, 0.125, 13.894], [10.433, 2.748, 13.717], [6.857, 8.356, 7.046], [1.593, 7.489, 10.064], [5.087, 7.397, 13.322], [9.593, 3.471, 9.662], [7.646, 7.3, 13.084], [1.055, 6.288, 7.612], [2.92, 7.748, 10.964], [6.299, 7.033, 12.258], [1.317, 7.613, 8.502], [3.081, 2.576, 10.639], [0.813, 2.128, 5.771], [8.594, 7.636, 15.445], [2.126, 0.716, 7.663], [1.011, 8.42, 15.548], [3.928, 4.352, 13.316], [6.137, 9.443, 6.05], [9.085, 4.271, 12.061], [6.461, 8.147, 11.097], [6.76, 1.007, 11.701], [1.272, 4.751, 12.627], [3.219, 6.242, 11.523], [5.452, 5.758, 7.173], [8.438, 3.454, 10.794], [3.242, 7.932, 6.381], [4.287, 6.706, 6.566], [3.443, 1.057, 10.101], [4.372, 2.923, 6.575], [5.309, 5.519, 8.779], [4.239, 2.745, 13.171], [5.876, 5.664, 11.494], [0.755, 0.028, 16.909], [9.863, 8.787, 16.782], [2.55, 3.374, 22.57], [4.3, 4.788, 23.055], [2.532, 9.308, 16.79], [9.462, 4.701, 20.234], [4.3, 10.035, 23.069], [6.054, 5.9, 22.775], [6.028, 3.493, 20.384], [9.548, 3.37, 22.574], [0.8, 4.785, 23.055], [9.804, 8.277, 20.528], [8.172, 5.093, 16.276], [2.549, 0.648, 22.773], [7.721, 0.503, 19.062], [4.298, 8.661, 24.541], [0.757, 0.311, 19.193], [7.796, 3.412, 24.528], [4.072, 0.571, 19.215], [2.064, 1.782, 19.588], [9.55, 2.119, 24.157], [2.549, 8.622, 22.586], [4.296, 3.416, 24.526], [0.801, 10.034, 23.069], [7.842, 9.424, 20.615], [9.173, 6.55, 19.883], [4.51, 10.107, 20.892], [5.847, 8.565, 20.379], [3.273, 8.934, 14.787], [7.802, 4.786, 23.059], [0.799, 6.22, 24.586], [9.264, 10.164, 15.063], [4.3, 0.977, 24.586], [6.047, 3.376, 22.571], [6.047, 8.623, 22.586], [0.832, 4.392, 20.92], [7.648, 4.589, 20.97], [0.8, 0.976, 24.587], [0.802, 3.414, 24.526], [2.603, 9.736, 18.813], [2.55, 7.367, 24.165], [4.341, 4.569, 20.993], [7.805, 6.22, 24.589], [9.55, 0.643, 22.778], [6.052, 0.648, 22.775], [1.133, 7.304, 20.551], [6.21, 4.372, 18.363], [3.927, 3.37, 16.898], [9.53, 1.189, 19.079], [9.551, 5.898, 22.771], [9.548, 8.619, 22.584], [4.3, 6.221, 24.585], [0.185, 1.336, 15.136], [7.798, 10.033, 23.071], [6.05, 2.124, 24.156], [0.553, 9.971, 20.956], [2.668, 3.553, 20.419], [6.344, 3.578, 15.725], [4.388, 2.482, 19.644], [2.551, 2.124, 24.155], [6.906, 1.75, 20.34], [2.548, 5.9, 22.77], [2.559, 6.604, 14.018], [10.053, 8.55, 13.141], [6.431, 8.383, 17.195], [7.8, 0.974, 24.591], [9.551, 7.366, 24.165], [0.8, 8.661, 24.541], [6.052, 7.369, 24.166], [2.516, 5.1, 19.035], [7.795, 8.66, 24.542], [4.431, 8.38, 16.766], [2.547, 6.965, 19.456], [7.087, 1.792, 17.632], [7.29, 10.407, 12.781], [5.586, 1.968, 12.476], [2.524, 8.751, 12.164], [4.174, 7.439, 20.19], [9.363, 2.446, 16.133], [1.281, 8.801, 13.698], [9.156, 3.852, 18.502], [8.072, 9.505, 17.473], [10.244, 6.595, 16.846], [4.299, 7.251, 15.118], [5.96, 6.564, 16.029], [3.617, 0.712, 16.911], [6.501, 9.128, 14.996], [8.053, 3.285, 17.076], [5.74, 9.911, 18.669], [2.19, 7.473, 17.693], [5.376, 4.705, 16.727], [4.142, 8.541, 10.211], [1.568, 4.954, 16.723], [4.604, 10.066, 13.272], [8.085, 9.022, 13.996], [6.533, 7.435, 18.867], [10.307, 8.938, 18.711]]}, "structure_after_r2SCAN": {"cell_angstrom": [10.5, 10.5, 30.0], "elements": "O Si O O O O Si O O O Si O O O Si O O Si O Si O Si O O O Si O Si Si O Si Si O O O O Si O O O O O Si O O O O O Si Si Si Si O O O O O O O O Si O O Si Si Si O O Si O Si O O Hf O Hf Hf Hf Hf O Hf O Hf Hf O O Hf O Hf O Hf O Hf O O Hf O O O Hf O Hf O O O O O O O O O O Hf O O O O O O O O O O O Hf Hf Hf O Hf O O Hf O O O O Hf O Hf O Hf O O O Ta O O O O O O Ta O O O Ta O O O Ta O O Ta O Sr Sr Ta O O", "tags": "0101000010011010010001010111010000100011110111101101010110111110100100111122112212211212121122221111122122211221212221111222122111121211122221211111111111111111111111111", "positions_angstrom": [[2.121, 7.28, 5.409], [5.669, 8.926, 10.002], [10.264, 1.556, 8.144], [1.726, 2.234, 15.837], [2.691, 8.242, 7.899], [8.355, 8.876, 6.964], [4.831, 10.38, 6.293], [0.05, 10.174, 6.184], [7.918, 1.83, 11.167], [6.27, 8.581, 8.532], [0.687, 0.964, 6.921], [9.941, 5.187, 14.403], [1.591, 2.799, 10.011], [10.127, 7.461, 5.78], [9.141, 5.934, 15.652], [0.096, 8.623, 8.196], [5.405, 4.219, 6.559], [5.572, 4.654, 10.169], [1.073, 3.748, 7.749], [0.381, 2.865, 8.904], [3.674, 9.359, 5.715], [10.246, 4.093, 13.195], [3.021, 3.514, 5.886], [3.622, 5.47, 15.976], [0.8, 4.905, 5.425], [2.658, 5.322, 12.84], [4.276, 3.645, 10.454], [3.292, 1.913, 16.09], [0.868, 6.426, 5.993], [7.025, 3.916, 10.054], [1.425, 3.586, 6.174], [3.498, 0.993, 8.516], [4.831, 1.484, 5.819], [4.603, 10.494, 7.885], [5.939, -0.016, 10.553], [6.742, 6.724, 6.802], [9.913, 8.779, 6.734], [4.023, 2.496, 8.118], [2.968, 2.191, 12.222], [4.045, 1.823, 14.583], [1.292, -0.032, 13.898], [10.396, 2.58, 13.689], [6.857, 8.356, 7.046], [1.572, 7.455, 10.057], [5.038, 7.255, 13.315], [9.567, 3.432, 9.65], [7.62, 7.154, 13.038], [1.055, 6.288, 7.612], [2.903, 7.653, 10.974], [6.25, 6.923, 12.254], [1.317, 7.613, 8.502], [3.056, 2.534, 10.649], [0.813, 2.128, 5.771], [8.532, 7.456, 15.385], [2.126, 0.716, 7.663], [0.94, 8.232, 15.523], [3.886, 4.253, 13.3], [6.137, 9.443, 6.05], [9.03, 4.129, 12.06], [6.424, 8.033, 11.085], [6.717, 0.903, 11.707], [1.219, 4.598, 12.594], [3.149, 6.118, 11.487], [5.452, 5.758, 7.173], [8.393, 3.356, 10.77], [3.242, 7.932, 6.381], [4.287, 6.706, 6.566], [3.421, 1.028, 10.091], [4.372, 2.923, 6.575], [5.309, 5.519, 8.779], [4.196, 2.64, 13.182], [5.841, 5.558, 11.487], [0.67, -0.166, 16.886], [9.784, 8.598, 16.766], [2.426, 3.126, 22.545], [4.176, 4.54, 23.031], [2.448, 9.101, 16.785], [9.346, 4.476, 20.224], [4.176, 9.788, 23.044], [5.931, 5.652, 22.75], [5.907, 3.272, 20.388], [9.425, 3.122, 22.549], [0.676, 4.538, 23.031], [9.688, 8.058, 20.507], [8.082, 4.9, 16.209], [2.426, 0.4, 22.748], [7.635, 0.298, 19.032], [4.175, 8.414, 24.516], [0.659, 0.097, 19.188], [7.672, 3.165, 24.504], [3.987, 0.364, 19.209], [1.969, 1.559, 19.567], [9.427, 1.872, 24.133], [2.425, 8.374, 22.561], [4.173, 3.168, 24.502], [0.677, 9.786, 23.044], [7.738, 9.198, 20.574], [9.079, 6.322, 19.864], [4.406, 9.878, 20.86], [5.746, 8.354, 20.364], [3.2, 8.745, 14.782], [7.678, 4.538, 23.034], [0.676, 5.972, 24.562], [9.206, 10.003, 15.039], [4.177, 0.729, 24.561], [5.923, 3.128, 22.547], [5.924, 8.376, 22.561], [0.716, 4.168, 20.886], [7.53, 4.354, 20.941], [0.677, 0.728, 24.563], [0.679, 3.167, 24.502], [2.516, 9.54, 18.783], [2.427, 7.119, 24.14], [4.218, 4.346, 20.966], [7.682, 5.972, 24.564], [9.426, 0.395, 22.753], [5.928, 0.4, 22.75], [1.024, 7.09, 20.525], [6.14, 4.15, 18.335], [3.85, 3.176, 16.915], [9.438, 0.992, 19.055], [9.428, 5.65, 22.746], [9.424, 8.372, 22.559], [4.176, 5.973, 24.56], [0.126, 1.162, 15.131], [7.675, 9.786, 23.046], [5.927, 1.876, 24.131], [0.438, 9.744, 20.928], [2.546, 3.329, 20.412], [6.246, 3.392, 15.698], [4.274, 2.271, 19.633], [2.427, 1.877, 24.13], [6.767, 1.515, 20.282], [2.425, 5.652, 22.746], [2.484, 6.465, 13.976], [10.023, 8.398, 13.11], [6.341, 8.192, 17.192], [7.677, 0.727, 24.566], [9.428, 7.118, 24.14], [0.677, 8.414, 24.516], [5.928, 7.121, 24.142], [2.421, 4.895, 19.024], [7.672, 8.412, 24.518], [4.35, 8.178, 16.734], [2.45, 6.753, 19.457], [7.028, 1.581, 17.575], [7.265, 10.295, 12.766], [5.546, 1.866, 12.49], [2.537, 8.648, 12.177], [4.087, 7.211, 20.173], [9.279, 2.274, 16.081], [1.25, 8.644, 13.688], [9.087, 3.674, 18.455], [7.989, 9.297, 17.438], [10.136, 6.416, 16.828], [4.213, 7.043, 15.105], [5.872, 6.367, 15.988], [3.549, 0.506, 16.857], [6.47, 8.985, 14.956], [7.97, 3.096, 17.048], [5.648, 9.692, 18.632], [2.098, 7.268, 17.689], [5.288, 4.508, 16.72], [4.118, 8.411, 10.176], [1.451, 4.764, 16.757], [4.658, 9.973, 13.469], [8.061, 8.867, 13.968], [6.439, 7.222, 18.832], [10.209, 8.726, 18.686]]}, "run_times": ["melt and quench of 2 cells with the learned potential PET-MAD, 64 runs (169 atoms): 2,132 to 3,980 s each on 4 vCPUs (AMD EPYC, Intel Xeon).", "r²SCAN relaxation, 128 runs (169 atoms): 130 to 752 s each on 16 vCPUs (AMD EPYC, Intel Xeon).", "HSE06 single point, 4 runs (169 atoms): 419 to 652 s each on 16 vCPUs (AMD EPYC)."]}